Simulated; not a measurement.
{"formula": "Pd9Al2Sn", "space_group": "P4/mmm", "property": "orbital make-up of the electronic states", "method": {"name": "r²SCAN, with Löwdin's projections of the states", "program": "our DFT code", "known_error": "In our tests on 61 crystals, our DFT code and VASP agreed within 0.05 eV on a centre and 1 point on a share nine times in ten, but another choice of orbitals often changes a share by 10 to 60% of itself, and typically moves a centre by 0.1 eV, or by 0.3 for an early metal's d and 0.7 for a metal's p."}, "notes": ["Our DFT code projects the states on free atoms' orbitals, made orthogonal by Löwdin's method, and our own script averages over energy, so counts and shares are approximate.", "A shell's centre is the mean energy of the middle 80% of its filled states, over all its element's atoms, and its marks are the means around their 10% and 90% points. Its count includes its share of the bonds, so a formally empty shell has one too.", "Energies are from the Fermi level, and states are counted down to −12 eV, or −17 for Al 3p, Sn 5s and Sn 5p. A shell may have gaps between its marks, so its centre is a mean and needn't be a level. Weight in a distant band can pull a mark far out, and the centre too.", "Densities of states are of both spins, and are converged to about 5%, except beside narrow peaks and in dips. Those at the Fermi level are averaged over about 0.1 eV, so beside a steep edge they take in its tail.", "The rest of the states lies in shells that aren't named, such as most elements' outer s, or in no orbital, as between the atoms. Most metals' empty p shells aren't projected on, so their neighbours' counts and shares take in part of that weight.", "These states are calculated without spin–orbit coupling, which would split Sn 5p."], "structure": {"cell": {"a": 3.927, "c": 11.688}, "sites": [["Pd", "1a", 0, 0, 0], ["Pd", "2e", 0, 0.5, 0.5], ["Pd", "2g", 0, 0, 0.3377], ["Pd", "4i", 0, 0.5, 0.1759], ["Al", "2h", 0.5, 0.5, 0.3382], ["Sn", "1c", 0.5, 0.5, 0]], "relaxed_in": "r²SCAN", "starting_structure": "a calculated one from the Alexandria database"}, "values": {"filled_shells": {"Pd 4d": {"electrons_per_atom": 9.3, "centre_eV": -2.78, "lower_mark_eV": -4.8, "upper_mark_eV": -0.9}, "Al 3p": {"electrons_per_atom": 1.9, "centre_eV": -3.89, "lower_mark_eV": -5.9, "upper_mark_eV": -1.3}, "Sn 5s": {"electrons_per_atom": 1.4, "centre_eV": -7.53, "lower_mark_eV": -9.6, "upper_mark_eV": -0.8}, "Sn 5p": {"electrons_per_atom": 2.4, "centre_eV": -4.24, "lower_mark_eV": -5.9, "upper_mark_eV": -1.4}}, "states_at_the_fermi_level_per_eV_per_atom": 0.71, "mean_states_per_eV_per_atom_in_ranges_from_the_fermi_level": {"−1.5 to 0 eV": 1.15, "−0.3 to 0 eV": 0.89, "0 to 0.3 eV": 0.43, "0 to 1.5 eV": 0.26}, "shares_at_the_fermi_level_percent": {"Pd 4d": 76, "Al 3p": 4, "Sn 5p": 3, "Sn 5s": 2, "the rest": 16}, "states_at_the_fermi_level_per_eV_per_atom_of_its_element": {"Pd 4d": 0.72, "Al 3p": 0.16, "Sn 5s": 0.14, "Sn 5p": 0.25}}, "ground_state": {"method": "r²SCAN", "program": "our DFT code", "energy_above_hull_meV_per_atom": 40, "magnetic_order": "none"}, "notes_on_the_results": {"notes": ["Within 1.5 eV of the Fermi level the density of states, per eV and atom and averaged over about 0.1 eV, is highest (1.74) at the lower end of that range. Within 1.5 eV of the Fermi level it is lowest (0.12) at +0.70 eV."]}, "run_times": {"this_property": ["Our DFT code, r²SCAN single point with density of states (12 atoms, 243 k-points, 1,734-point k-mesh for the density of states): 22 s on 16 vCPUs (AMD EPYC)."]}}